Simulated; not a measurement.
{"formula": "Cs2PBr5", "space_group": "I4mm", "property": "refractive index and optical absorption", "method": {"name": "r²SCAN+rVV10 by independent particles, moved to HSE06's gap, without excitons, local fields, phonons or spin–orbit coupling", "program": "dft", "known_error": "In our tests on 54 crystals with direct gaps over 1.2 eV, it missed the refractive index measured below the gap by 3% on average, while Abbe numbers were about a quarter too high, and absorption near the edge was often only half the measured."}, "notes": ["The onsets share the error of HSE06's gap. In our tests on 150 semiconductors to which it gave 1 to 4 eV, HSE06 missed the measured gap by 0.3 eV on average, and was up to about 1 eV too narrow in ionic ones.", "Coordinates of k are in the reciprocal axes of the conventional cell.", "The remaining notes are on the crystal's structure and ground state.", "The gap of a halide in r²SCAN+rVV10 is typically 25 to 35% too narrow, by our tests."], "values": {"refractive_index_at_long_wavelengths": 1.98, "electronic_permittivity": 3.91, "refractive_index_at_589_nm": 2.09, "refractive_index_at_589_nm_by_polarisation": {"across c": 2.19, "along c": 1.86}, "birefringence_at_long_wavelengths": 0.244, "birefringence_at_589_nm": 0.332, "abbe_number": 10, "onset_of_direct_absorption_at_1_per_μm_eV": 3.36, "onset_above_band_gap_eV": 0.27, "onset_of_direct_absorption_at_10_per_μm_eV": 3.4, "direct_absorption_at_589_nm_per_μm": 0, "efficiency_of_an_ideal_solar_cell_0.5_μm_thick_by_direct_absorption_percent": 1.8}, "structure": {"cell": {"a": 7.839, "c": 9.705}, "sites": [["Cs", "4b", 0, 0.5, 0], ["P", "2a", 0, 0, 0.234], ["Br", "2a", 0, 0, 0.001], ["Br", "8c", 0.2338, 0.2338, 0.2498]], "relaxed_in": "r²SCAN+rVV10", "starting_structure": "a calculated one from the Alexandria database"}, "ground_state": {"method": "r²SCAN+rVV10", "program": "dft", "energy_above_hull_meV_per_atom": 36, "magnetic_order": "none"}, "notes_on_the_results": {"notes": ["Every transition is moved up by 0.60 eV, which makes the least direct gap 3.36 eV, as in HSE06. The band gap in HSE06 is 3.09 eV, and without phonons nothing is absorbed between the two.", "The transition across r²SCAN+rVV10's least direct gap, at the zone-boundary point k = (0.5, 0, 0.5), is allowed: its Kane energy 2|p|²/m is 1.45 eV, as a mean over polarisations (2.1 across c and 0.09 along c).", "The polarisations' onsets lie close together: their spread, from where one reaches 1 per μm to where all do, is 0.03 eV.", "Up to 10 eV, the mean ε₂, smoothed by 0.1 eV, has peaks of 3.7 at 3.6 eV, 6.3 at 4.3 eV, 3.6 at 5.3 eV and 4.7 at 8.3 eV.", "Sunlight (AM1.5G) offers 1.4 mA/cm² above the band gap of 3.09 eV, of which a film 500 nm thick on a mirror, with no reflection at its front, absorbs 0.7 by direct transitions. With only the radiative loss of a perfect absorber with that gap, a film's efficiency would be 1.8%."]}, "run_times": {"this_property": ["HSE06 single point with band energies (8 atoms, 3×3×3 k-mesh, bands at 4 k-points): 14 s on 16 vCPUs (Intel Xeon).", "r²SCAN+rVV10 single point with independent-particle optics (8 atoms, 75 k-points, 80 bands, k·p interpolation between the k-points): 47 s on 4 vCPUs (Intel Xeon).", "r²SCAN+rVV10 single point with independent-particle optics (8 atoms, 75 k-points, 1 k-point for the optics, 21 empty bands): 38 s on 4 vCPUs (Intel Xeon).", "Together these used 9.4 vCPU-minutes."]}}